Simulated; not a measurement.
{"formula": "Y3Rh4Sn", "space_group": "R-3m", "property": "plasma frequency and Fermi velocity", "method": {"name": "r²SCAN", "program": "The DFT code and BoltzTraP2 26.3.1", "known_error": "In our tests on 28 metals, its plasma frequencies missed the measured ones by 13% in the median and were mostly too high, most of all in the magnets Fe and FeSn, at 1.7 and 2.6 times the measured."}, "notes": ["BoltzTraP2 interpolated the bands from 1030 irreducible k-points. The sums over the Fermi surface are at 300 K, without spin–orbit coupling. The plasma frequency is Drude's, unscreened. All electrons are taken to have one mean free path λ, which isn't calculated. Correlations that make electrons heavier are left out.", "These are the figures of the magnetic order that is given, and can change much with that order."], "caution": "The crystal's structure or ground state is in some doubt; see the notes after the results.", "values": {"plasma_frequency_eV": 3.52, "rms_fermi_velocity_1e5_m_per_s": 3.58, "resistivity_times_mean_free_path_1e-16_ohm_m2": 16.1, "lowest_plasma_frequency_eV": 3.46, "highest_plasma_frequency_eV": 3.63, "resistivity_times_mean_free_path_along_best_axis_1e-16_ohm_m2": 14.9, "resistivity_times_mean_free_path_along_worst_axis_1e-16_ohm_m2": 16.7, "spin_polarisation_of_current_percent": 26}, "structure": {"cell": {"a": 4.756, "c": 23.301}, "sites": [["Y", "3a", 0, 0, 0], ["Y", "6c", 0, 0, 0.2457], ["Rh", "6c", 0, 0, 0.1251], ["Rh", "6c", 0, 0, 0.3774], ["Sn", "3b", 0, 0, 0.5]], "relaxed_in": "r²SCAN", "starting_structure": "a calculated one from the Alexandria database"}, "ground_state": {"method": "r²SCAN", "program": "dft", "energy_above_hull_meV_per_atom": 49, "magnetic_order": "ferromagnetic", "kind_of_order_is_decided_in_this_method": false}, "notes_on_the_results": {"notes": ["The plasma frequency is 3.46 eV in the ab plane and 3.63 along c, with a root mean square of 3.52.", "The resistivity times λ is 16.7 × 10⁻¹⁶ Ω m² in the ab plane and 14.9 along c, with a harmonic mean of 16.1.", "The mean plasma frequency is 2.79 eV for the majority spin and 2.14 eV for the minority spin, which add in squares. In these sums the two spins have 0.38 and 0.32 states per eV and atom, with root-mean-square velocities of 3.84 and 3.24 × 10⁵ m/s. With one relaxation time, the current's spin polarisation is 26%, in favour of the majority spin.", "The remaining notes are on the crystal's structure and ground state.", "The magnetic order is undecided, since the lowest states are too close to rank with confidence. DFT often gives a metal weak moments that the real one lacks, so this one's may not be real."]}, "run_times": {"this_property": ["r²SCAN single point with band energies, 8 runs (8 atoms, 784 k-points, spin-polarised): from 12 s (bands at 58 k-points) to 29 s (bands at 320 k-points) on 16 vCPUs (AMD EPYC), summing to 3.1 min.", "BoltzTraP2, band interpolation and Boltzmann transport, 4 runs (8 atoms, 8 bands): from 7 s (144 irreducible k-points) to 12 s (1,030 irreducible k-points) on 4 vCPUs (AMD EPYC), summing to 35 s.", "Together these used 52 vCPU-minutes."]}}